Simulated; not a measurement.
{"formula": "NH6AsO4", "space_group": "I-42d", "property": "relaxed structure and ground state", "method": {"name": "optB88-vdW", "program": "VASP 6.6.1", "in_general": "The crystal is relaxed with density functional theory in VASP, a plane-wave PAW code, using optB88-vdW, a nonlocal van der Waals functional, with spin. DFT starts from a learned potential's guess (PET-MAD or PET-OMat) where that lies near the starting structure, and from the starting structure too where the guess goes far. A few collinear magnetic orders are tried wherever a moment survives, and the relaxation keeps the starting symmetry unless such an order lowers it. All this is at 0 K, for perfectly ordered crystals, without zero-point energy, spin–orbit coupling or a Hubbard U. VASP gives the energies, forces and stresses, and our own optimiser moves the atoms and the cell, with the stress corrected for the finite cutoff.", "caveats": ["In the real crystal, the H of each of the shortest hydrogen bonds lies in one of two places at random. Here it lies midway between them."]}, "structure": {"cell": {"a": 7.637, "c": 7.726}, "sites": [["N", "4a", 0, 0, 0], ["H", "8d", 0.3434, 0.25, 0.125], ["H", "16e", 0.0188, 0.6108, 0.3257], ["As", "4b", 0, 0, 0.5], ["O", "16e", 0.0912, 0.6619, 0.8743]], "relaxed_in": "optB88-vdW", "starting_structure": "a calculated one from the Materials Project", "before_relaxation": {"space_group": "I-42d", "cell": {"a": 7.633, "c": 8.01}, "sites": [["N", "4a", 0, 0, 0], ["H", "8d", 0.3428, 0.25, 0.125], ["H", "16e", 0.0155, 0.6114, 0.323], ["As", "4b", 0, 0, 0.5], ["O", "16e", 0.0913, 0.6644, 0.8693]]}}, "values": {"volume_Å3_per_atom": 9.39, "density_g_per_cm3": 2.34, "formation_energy_eV_per_atom": -0.909, "band_gap_eV": 4.24, "least_direct_gap_eV": 4.31, "magnetic_order": "none"}, "notes_on_the_results": {"notes": ["Relaxed NH₆AsO₄: space group I-42d, 24 atoms in the primitive cell, 9.39 Å³ per atom, 2.34 g/cm³", "Neighbours: N has 4 H at 1.04 Å. H1 has 2 O at 1.21 Å (176° apart). H2 has 1 N at 1.04 Å, and faces 1 O at 1.86 Å (N–H···O 157°). As has 4 O at 1.71 Å [AsO₄ tetrahedron]. O has 1 H at 1.21 Å and 1 As at 1.71 Å.", "Formation energy: −0.909 eV per atom, from N₂ molecules, H₂ molecules, grey As (space group R-3m) and O₂ molecules.", "Magnetism: no moments survive from a start with parallel spins.", "Band gap (optB88-vdW): 4.24 eV, indirect, from a point near k = (0.4, 0.4, 0) to Γ. The least direct gap is 4.31 eV, at Γ. Here k is in the reciprocal axes of the conventional cell."]}, "run_times": {"this_calculation": ["VASP, optB88-vdW single point (24 atoms, 3×3×3 k-mesh, spin-polarised, light settings): 32 s on 32 vCPUs (Intel Xeon).", "The learned potential PET-OMat, finite-difference Hessian to precondition DFT's relaxation, 2 runs (24 atoms): 7 to 11 s each on 4 vCPUs.", "VASP, optB88-vdW relaxation, 2 runs (24 atoms): 86 s (3×3×3 k-mesh, 4 steps) and 2.5 min (5×5×5 k-mesh, 3 steps) on 32 vCPUs.", "VASP, optB88-vdW single point with band energies (24 atoms, 45 k-points, bands at 51 k-points): 83 s on 32 vCPUs (AMD EPYC).", "Together these used 3.1 vCPU-hours."]}}